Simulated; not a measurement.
{"formula": "LaPd3B", "space_group": "P4mm", "property": "electric field gradients and quadrupole couplings", "method": {"name": "r²SCAN", "program": "our DFT code", "known_error": "In our tests on 74 crystals, 83 quadrupole couplings of various elements lay typically 10% from the measured ones, and within 25% four times in five, though small ones can be far off."}, "notes": ["The gradients are for atoms at rest. Vzz is the tensor's principal value of largest size. A coupling is the size of eQVzz/h, for the isotope's tabulated quadrupole moment Q (Stone, IAEA, INDC(NDS)-0833, 2021). A site's number counts its element's sites in the structure's order."], "caution": "Some of these results are doubtful; see the notes after them.", "values": {"sites": {"La": {"Vzz_1e21_V_per_m2": -5.44, "asymmetry": 0.0, "isotope": "139La", "quadrupole_coupling_size_MHz": 27.1, "highest_NQR_line_MHz": 5.8}, "Pd1": {"Vzz_1e21_V_per_m2": -20.0, "asymmetry": 0.0, "isotope": "105Pd", "quadrupole_coupling_size_MHz": 320, "highest_NQR_line_MHz": 95.9}, "Pd2": {"Vzz_1e21_V_per_m2": 7.89, "asymmetry": 0.76, "isotope": "105Pd", "quadrupole_coupling_size_MHz": 126, "highest_NQR_line_MHz": 34.7}, "B": {"Vzz_1e21_V_per_m2": -0.61, "asymmetry": 0.0, "Vzz_axis": "along c (towards a neighbouring Pd)", "isotope": "11B", "quadrupole_coupling_size_MHz": 0.599, "highest_NQR_line_MHz": 0.3}}}, "structure": {"cell": {"a": 4.06, "c": 5.039}, "sites": [["La", "1a", 0, 0, 0], ["Pd", "1b", 0.5, 0.5, 0.1127], ["Pd", "2c", 0.5, 0, 0.508], ["B", "1b", 0.5, 0.5, 0.6817]], "relaxed_in": "r²SCAN", "starting_structure": "a calculated one from the Open Quantum Materials Database"}, "ground_state": {"method": "r²SCAN", "program": "our DFT code", "energy_above_hull_meV_per_atom": 48, "magnetic_order": "none"}, "notes_on_the_results": {"notes": ["By Löwdin's projections, B's p orbital along the axis of Vzz holds 0.97 electrons, and the two across it 0.80 each on average. These counts move charge from anions to cations, so they compare only between sites with like neighbours, and to about 0.03 electron. In our tests an imbalance of under 0.2 electron followed the gradient poorly.", "The gradient at Pd1 and Pd2 is what is left of large parts that cancel. In our repeats of gradients over 0.3 × 10²¹ V/m² that passed our other checks, our DFT code's and VASP's sizes differed by over a quarter at 3 of 36 sites of Pd and 12 of 55 of Pt.", "At La, Pd1 and Pd2, a coarser mesh of k-points may change the gradient by up to a quarter, or by 0.04 × 10²¹ V/m² where it is small."]}, "run_times": {"this_property": ["Our DFT code, r²SCAN single point with electric field gradients, 2 runs (5 atoms): 23 s (2,178 k-points) and 30 s (4,704 k-points) on 4 vCPUs (AMD EPYC).", "Our DFT code, r²SCAN single point (5 atoms, 1,008 k-points): 14 s on 4 vCPUs (AMD EPYC).", "Together these used 4.5 vCPU-minutes."]}}